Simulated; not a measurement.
{"formula": "VFeSb", "space_group": "F-43m", "property": "band gap", "method": {"name": "HSE06, without phonons or spin–orbit coupling", "program": "dft", "known_error": "In our tests HSE06 closed several narrow gaps, of up to 0.3 eV, and an optical one of 0.75 eV. A zero can also be false where the real crystal has a lower symmetry."}, "notes": ["The run keeps the crystal's symmetry, so it could miss a gap that needs orbitals or charges to order.", "The remaining notes are on the crystal's structure and ground state.", "r²SCAN puts the magnetic metals Cr, Fe and Co too low in energy beside many of their compounds, so one that has been made can seem unstable, most of all where that element is among its competing phases.", "r²SCAN can give a metal moments that are too large, or that the real one lacks, and can choose the wrong order.", "r²SCAN's large moments on V made several metals' volumes over 5% too large in our tests."], "caution": "The crystal's structure or ground state is in some doubt; see the notes after the results.", "values": {"band_gap_eV": 0.0}, "structure": {"cell": {"a": 5.856}, "sites": [["V", "4a", 0, 0, 0], ["Fe", "4c", 0.25, 0.25, 0.25], ["Sb", "4b", 0.5, 0.5, 0.5]], "relaxed_in": "r²SCAN", "starting_structure": "a calculated one from the Materials Project"}, "ground_state": {"method": "r²SCAN", "program": "dft", "energy_above_hull_meV_per_atom": 66, "band_gap_eV": 0.0, "band_gap_with_spin_orbit_eV": 0.0, "magnetic_order": "ferrimagnetic"}, "notes_on_the_results": {"notes": ["The valence and conduction bands overlap, by at least 0.35 eV.", "It isn't counted as a half-metal in HSE06: the spin of the positive moments has a gap of 0.16 eV, but the Fermi level lies at or beyond its upper edge.", "The remaining notes are on the crystal's structure and ground state.", "Learned potentials relaxed some other structures of this formula and put them higher, and DFT didn't calculate them, so one may still be lower."]}, "run_times": {"this_property": ["HSE06 single point with band energies (3 atoms, 7×7×7 k-mesh, bands at 9 k-points, spin-polarised): 2.5 min on 16 vCPUs (AMD EPYC).", "HSE06 single point (3 atoms, 7×7×7 k-mesh, spin-polarised): 68 s on 16 vCPUs (AMD EPYC).", "Together these used 59 vCPU-minutes."]}}